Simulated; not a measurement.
{"formula": "Ba6As2PTe", "space_group": "P2_1/c", "property": "band gap", "method": {"name": "HSE06, without phonons or spin–orbit coupling", "program": "dft", "known_error": "In our tests HSE06 left no gap in two magnets that are measured to have one of about 1 eV or more."}, "notes": ["The calculation keeps the crystal's symmetry, so it could miss a gap that needs orbitals or charges to order, or atoms to pair."], "caution": "The crystal's structure or ground state is in some doubt; see the notes after the results.", "values": {"band_gap_eV": 0.0}, "structure": {"cell": {"a": 7.944, "b": 8.794, "c": 14.255, "beta": 123.06}, "sites": [["Ba", "4e", 0.0814, 0.1955, 0.4166], ["Ba", "4e", 0.2185, 0.676, 0.4104], ["Ba", "4e", 0.4019, 0.0703, 0.2368], ["As", "4e", 0.1963, 0.0998, 0.7451], ["P", "2a", 0, 0, 0], ["Te", "2d", 0.5, 0, 0.5]], "relaxed_in": "r²SCAN+rVV10", "starting_structure": "a calculated one from the Alexandria database"}, "ground_state": {"method": "r²SCAN+rVV10", "program": "dft", "energy_above_hull_meV_per_atom": 125, "band_gap_eV": 0.0, "band_gap_with_spin_orbit_eV": 0.0, "magnetic_order": "ferromagnetic", "kind_of_order_is_decided_in_this_method": false}, "notes_on_the_results": {"notes": ["Neither spin has a gap at the Fermi level in HSE06.", "The remaining notes are on the crystal's structure and ground state.", "The magnetic order is undecided, since a rougher run with opposed spins, which are slight within the atomic spheres, ended near or below parallel spins and wasn't followed up. DFT often gives a metal weak moments that the real one lacks, so this one's may not be real."]}, "run_times": {"this_property": ["HSE06 single point with band energies (20 atoms, 12 k-points, bands at 10 k-points, spin-polarised): 2.1 min on 32 vCPUs (Intel Xeon)."]}}